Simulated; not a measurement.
{"formula": "Am2Ti2O7", "space_group": "Cmc2_1", "property": "magnetic ground state among collinear orders", "method": {"name": "r²SCAN", "program": "dft", "known_error": "On compounds of Ce, Yb and the actinides in our tests, it told rightly whether a magnet has a net moment or is an antiferromagnet in 29 of 41, and gave moments to 30 of 43 that have no magnetic order."}, "notes": ["The moments are spins alone, and a site's is that within a sphere whose radius is about 0.4 of its atom's shortest bond.", "A label such as Am1 counts that element's sites, in the structure's order.", "The values with spin–orbit coupling rest on a further run, with no atom moved and the spins started along c. All the others leave it out.", "Nearly all the compounds of Am from which the hull is built are copies of like elements' compounds, so a missing competing phase is likelier than usual.", "A partly filled 5f shell has several states in r²SCAN, and a calculation can end in one that is up to 0.1 eV per atom above the lowest, with another gap and another ranking of the magnetic orders. In our tests against measurement, r²SCAN bound trivalent americium too weakly, by about 0.8 eV for each Am atom, and tetravalent by 0.4. So it can make americium divalent where it really isn't.", "The moments on americium are the spins alone, without the orbital moment. In trivalent americium, the usual kind, the orbital moment cancels the spin, so americium may really have no moment.", "r²SCAN puts the filled 5f levels of americium too high and the empty ones too low, so the real gap may be much wider than r²SCAN's, as it was by 1.5 to 2 eV in our tests of three dioxides.", "The ground state's two gaps alone don't show whether spin–orbit coupling has inverted the bands.", "With spin–orbit coupling a gap in r²SCAN is usually too narrow, unless the bands are inverted, so it needn't be nearer the real one than the gap without."], "caution": "Some of these results are doubtful; see the notes after them.", "structure": {"cell": {"a": 3.869, "b": 25.35, "c": 5.476}, "sites": [["Am", "4a", 0, 0.0527, 0.0852], ["Am", "4a", 0, 0.2056, 0.5], ["Ti", "4a", 0, 0.338, 0.5459], ["Ti", "4a", 0, 0.4397, 0.0754], ["O", "4a", 0, 0.0472, 0.6028], ["O", "4a", 0, 0.1532, 0.0881], ["O", "4a", 0, 0.2794, 0.763], ["O", "4a", 0, 0.2972, 0.2746], ["O", "4a", 0, 0.381, 0.8994], ["O", "4a", 0, 0.4096, 0.4046], ["O", "4a", 0, 0.4853, 0.7882]], "relaxed_in": "r²SCAN", "starting_structure": "a guess, made by putting other elements into another crystal's structure, with its cell estimated from like compounds, by learned potentials and a fit to DFT's volumes"}, "values": {"magnetic_order": "ferromagnetic", "kind_of_order_is_decided_in_this_method": false, "net_moment_μB_per_formula_unit": 12.0, "magnetisation_T": 1.04, "site_moments_μB": {"Am1": 5.48, "Am2": 5.46, "Ti1": 0.03, "O3": -0.05, "O4": -0.04, "O6": -0.03, "O7": -0.03}, "with_spin_orbit": {"sizes_of_spin_moments_μB": {"Am": 5.29}, "net_spin_moment_μB_per_formula_unit": 11.68}, "without_it_on_the_same_k_points": {"sizes_of_spin_moments_μB": {"Am": 5.47}, "net_spin_moment_μB_per_formula_unit": 12.0}, "list_of_orders": [{"order": "spins opposed in none of the Am1–Am1 pairs at 3.83 Å, all of the Am2–Am2 pairs at 4.04 Å and none of the Am1–Am2 pairs at 5.93 Å", "energy_meV_per_magnetic_atom": -0.7}, {"order": "spins opposed in all of the Am1–Am1 pairs at 3.83 Å, half of the Am2–Am2 pairs at 4.04 Å and all of the Am1–Am2 pairs at 5.93 Å", "energy_meV_per_magnetic_atom": -0.2}, {"order": "spins opposed in none of the Am1–Am1 pairs at 3.83 Å, all of the Am2–Am2 pairs at 4.04 Å and half of the Am1–Am2 pairs at 5.93 Å", "energy_meV_per_magnetic_atom": -0.1}, {"order": "parallel spins", "energy_meV_per_magnetic_atom": 0}]}, "ground_state": {"method": "r²SCAN", "program": "dft", "energy_above_hull_meV_per_atom": 0}, "notes_on_the_results": {"notes": ["By their coarse meshes of k-points, the list's energies can be several meV off.", "The crystal's relaxation moved far from the starting structure.", "The magnetic order is undecided, since the lowest states are too close to rank with confidence. One of them has opposed spins and no net moment, and the values are for another. The pairs that O bridges at over 140° are Am–O–Am at 5.44 to 5.93 Å (156 to 174°).", "No state is clearly lower than this one, of those found from 17 collinear starts. The list's distances and energies, per Am, are from rougher runs with fewer k-points, on the structure relaxed from parallel spins. With the full k-points, and relaxed only where that promised a gain, the best other state lies 0.6 meV per Am lower. That is so slight that parallel spins are shown by convention. The gap depends on the order: in r²SCAN and on the same k-points, another state, with opposed spins and no net moment, has a gap that is 0.08 eV wider. In the rougher runs, an opposed order at −0.2 meV per Am has a gap in r²SCAN that is 0.30 eV wider than parallel spins'. The list leaves out further states, from +0.3 up."]}}